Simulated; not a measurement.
{"film": "amorphous In–Ga–Zn oxide (In:Ga:Zn = 10:1:1)", "defect": "an oxygen vacancy", "series": "Oxygen vacancies in amorphous In–Ga–Zn oxide (In:Ga:Zn = 10:1:1), from site to site", "method": "Plane-wave PAW DFT in our DFT code, at the one k-point (¼, ¼, ¼) and at the film's own fixed lattice. r²SCAN found the structures, with the middle of a smooth cutoff at 330 eV in the searches and then at 540 eV. HSE06, DD-PBE0 and HISS are single points at those structures, at 510 eV. DD-PBE0 has 1/ε∞ = 0.25 of exact exchange, by the film's calculated ε∞, and HISS is a double range-separated hybrid. An even number of electrons was relaxed without spin, and then tested for a lower magnetic state in r²SCAN, but in the hybrids only at saddles with a narrow gap. \"HSE06, relaxed\" is no single point, but has each structure converged again in HSE06. At each charge DFT relaxed starting structures about the site, and for a full shell that stayed there a learned potential proposed more. The lowest form at the site was taken, which needn't be the lowest in the cell. Where hops were searched, it then settled, step by step, into any lower minimum that it reaches with its electrons kept, either over less than 0.2 eV or, if that minimum is no hop away, by a way no higher than its lowest hop. Values are for the settled form unless they say otherwise. A vacancy lies at that O site of the perfect film which is left over when all O are matched to those by the least movement, so it can move while trapped electrons stay on some of the same metals. An ionised one often settles at another site, and its main level then includes that move. Annealing, which wasn't done, would let an ionised one find lower sites and the glass close up further about it, and so raise its levels. A formation energy has the Fermi level at the conduction edge, counts O from ½O₂ and H from ½H₂ at rest, and has Kumagai and Oba's correction for a charge's images. A level (q/q′) is the Fermi level at which those charges tie. Levels are counted from the same method's conduction edge in the perfect cell, with its atoms at rest, so a negative one is in the gap and a positive one in the band. That edge is at Γ, from a 2×2×2 mesh. Electrons that spread over more than a quarter of the atoms are the band's, and give no value. Atoms' shares and charges, lengths and harmonic wavenumbers are r²SCAN's. A free energy adds the ideal gas and three modes for each atom that comes or goes, and no other change in the film's vibrations or edges. To see whether the glass itself had relaxed, each full shell's form was undone, with any missing O put back in the best of up to 25 holes. A form one hop away wasn't, and may include such a gain. It's the end of one of the lowest few hops, and others may end lower. In, Ga and Zn count as bonded to O within 2.65, 2.35 and 2.5 Å, and to H within 2.45, 2.2 and 2.25. A bond to O is broken or made if it passes that by 0.15 Å on both sides. Coordinates are in Å from the O, the vacant site, the H or the middle of two H.", "film's_making": "The film is modelled by 7 cubic, periodic and stoichiometric cells of 177 atoms, with no surface and no hydrogen of their own. A learned potential cooled each from a melt, at 30 K/ps from 1,900 to 700 K, at no pressure. Most compositions were cooled more slowly, but those like this one then tend to crystallise. 1 more of this film's cells was dropped for beginning to crystallise. r²SCAN relaxed the cells to zero pressure, though a cube keeps a shear stress of about 1 GPa, and aged them: it put a vacancy (neutral, and +2) or a proton at each O, or a hydride beside each metal atom, relaxed, undid that and relaxed again, and kept any form that was over 0.04 eV lower with no O–O or metal–metal bond. A wider search can still find lower ones. A sputtered or ALD film isn't made so, and its structure may differ.", "known_errors": "At 34 sites r²SCAN's search was repeated with twice the effort and another seed. Of their 60 forms, 49 kept their energy within 0.05 eV. Seven came out lower, by up to 0.4 eV (about 30% of r²SCAN's gap), and four higher, by up to 0.75. Forms in five compositions were relaxed again in cells eight times as large, in r²SCAN at the lower cutoff and with no new search. Some bare vacancies then gave their electrons to the band, and fell by 0.4 to 1.5 eV (30% of r²SCAN's gap or more), so the small cell can hold forms that a film wouldn't. They were all three neutral ones whose filled level lay within 0.3 eV of the conduction edge, three of 13 from there to 0.7, and seven of nine at +1 within 0.6, but none of 13 deeper forms. With electrons kept at the defect, 39 levels moved by 0.05 eV (root mean square; 4% of that gap), and 81 formation energies by 0.06, but 20 others, in which more than five atoms move over 0.5 Å, by 0.18 (15%). At the same structures, 16 r²SCAN levels differed in VASP by 0.04 eV, and 40 formation energies by 0.07 (root mean squares; 3 and 5% of the gap). From each method's conduction edge, 29 levels lay on average 0.57 eV higher in r²SCAN than in the RPA with G₀W₀'s edge, and 0.40 higher in HSE06 (19 and 14% of G₀W₀'s gap). DD-PBE0's and HISS's differed from the RPA's by 2 and 5% of it (root mean squares), though their gaps are 17% wider. Where the ionised vacancy barely stays at its site, how far it settles depends on the search. ", "lab_check": "We found no measured thermodynamic level or formation energy of this defect in an amorphous film, so those and their trends with composition are unchecked. In crystalline ZnO, each method makes the vacancy deep, with no stable +1 charge, as is observed. Its filled level's depth there was 32% (1.0 eV) less than its absorption peak's energy in HSE06, which misses our bar of 0.8 eV, and 9 to 11% less in DD-PBE0 and HISS. With no bar set, 53 neutral vacancies' filled levels in amorphous InGaZnO₄ were compared with the mean optical depths of states in two sorts of transistor, which were put down to vacancies only by comparison with DFT. On average HSE06's were 17 and 31% too shallow, DD-PBE0's 36 and 13% too deep, and HISS's within 15%. HSE06's gap of amorphous InGaZnO₄ is 21% under measured ones, and DD-PBE0's and HISS's are 8 to 9% over.", "cell": {"atoms": "In60 Ga6 Zn6 O105", "side_Å": 13.36, "film's_density_g/cm³": 6.57}, "site": "cell 4, site 130 (In2Ga), an O that was chosen at random, apart from its cell's others", "that_O_in_the_perfect_film": {"its_metals_(and_how_many_O_each_has)": "Ga at 1.87 Å (4 O), In at 2.19 Å (6 O), In at 2.31 Å (5 O)", "Bader_charge_e": -1.31, "electron's_potential_energy_over_the_mean_at_O_eV": 0.06, "atoms_within_3.5_Å_xyz": "O 0.00 0.00 0.00; Ga 0.48 -1.48 1.03; In 0.69 0.11 -2.07; In -1.50 1.48 0.95; O -0.31 1.15 2.63; O 2.47 0.98 -1.12; O -0.99 -1.99 2.04; O -3.05 0.43 0.00; O -0.69 3.01 -0.18; In 1.34 2.76 -0.68; O 1.12 -2.95 0.19; O 1.66 -1.19 2.43; In 2.03 0.81 2.36; O -2.46 -1.97 -0.84; O -1.25 -0.02 -3.14; O 0.43 2.19 -2.64"}, "cell's_gap_eV": {"r²SCAN": 1.03, "HSE06": 2.08, "DD-PBE0": 2.76, "HISS": 2.98, "HSE06, relaxed": 2.14}, "calculated_static_permittivity_in_the_correction": 14.6, "charges": [{"charge": "+2", "starting_structures": "30, of which 11 went to another place or bonding", "has_settled_at_another_O_site": {"its_metals_(and_how_many_O_each_has)": "Zn at 2.08 Å (5 O), In at 2.10 Å (6 O), In at 2.11 Å (6 O), In at 2.21 Å (5 O)", "Bader_charge_e": -1.3, "electron's_potential_energy_over_the_mean_at_O_eV": 0.42}, "from_the_chosen_site_Å": 5.32, "film's_change": {"furthest_move": "O by 3.16 Å", "move_over_0.5_Å": "9 O and 2 In", "bonds_broken": "7 In–O and 1 Zn–O", "bonds_made": "8 In–O and 1 Ga–O"}, "atoms_within_3.5_Å_xyz": "In 0.81 -1.82 0.09; O 1.51 -0.64 -1.47; Zn -2.02 -0.55 0.71; In 1.02 1.39 -1.42; O -1.14 0.80 1.78; O 1.56 1.75 0.68; O -1.22 -2.13 -0.06; O 1.09 -1.19 2.27; O -2.62 0.40 -1.04; In 0.93 0.91 2.63; Zn -1.54 2.50 0.88; O -0.46 2.95 -0.74", "formation_energy_eV": {"r²SCAN": 1.35, "HSE06": 1.44, "DD-PBE0": 2.05, "HISS": 2.39, "HSE06, relaxed": 1.52}, "of_which_the_images'_correction_in_r²SCAN_eV": 0.4, "formation_energy_at_the_chosen_site,_before_it_settles_eV": {"r²SCAN": 3.05, "HSE06": 2.99, "DD-PBE0": 3.62, "HISS": 3.99, "HSE06, relaxed": 3.03}}, {"charge": "+1", "starting_structures": "2, of which 2 gave electrons to the conduction band", "no_form": "r²SCAN found none here, and the hybrids weren't tried."}, {"charge": "0", "starting_structures": "33, of which 6 gave electrons to the conduction band", "trapped_electrons": {"of_the_highest_filled_level": "Ga with 3 O has 24% (and gains 0.68 e), In with 5 O has 12% (and gains 0.35 e)", "closest_of_those_metals": "Ga–In at 3.31 Å, against 3.49 in the perfect film"}, "film's_change": {"furthest_move": "In by 0.31 Å"}, "atoms_within_3.5_Å_xyz": "Ga 0.55 -1.46 0.93; In 0.73 0.03 -2.02; In -1.68 1.68 1.11; O -0.32 1.15 2.57; O 2.47 0.95 -1.07; O -0.93 -1.94 1.99; O -3.02 0.52 0.01; O -0.72 2.98 -0.18; In 1.32 2.75 -0.68; O 1.70 -1.23 2.41; In 2.06 0.78 2.35; O 1.15 -3.01 0.19; O -2.48 -1.93 -0.84; O -1.23 -0.04 -3.08; O 0.45 2.14 -2.60", "trapped_electrons'_Kohn–Sham_level_eV": {"r²SCAN": -0.14, "HSE06": -0.5, "DD-PBE0": -1.11, "HISS": -0.84, "HSE06, relaxed": -0.93}, "formation_energy_eV": {"r²SCAN": 4.1, "HSE06": 3.92, "DD-PBE0": 3.96, "HISS": 4.4, "HSE06, relaxed": 3.88}}], "level_(+2/0)_from_the_conduction_edge_eV": {"r²SCAN": 1.37, "HSE06": 1.24, "DD-PBE0": 0.96, "HISS": 1.01, "HSE06, relaxed": 1.18}, "stable_charge_at_the_conduction_edge,_before_any_hop": {"r²SCAN": "+2", "HSE06": "+2", "DD-PBE0": "+2", "HISS": "+2", "HSE06, relaxed": "+2"}, "those_methods_agree_on_it": true, "levels_with_every_charge_at_the_chosen_site_eV": {"(+2/0)": {"r²SCAN": 0.52, "HSE06": 0.47, "DD-PBE0": 0.17, "HISS": 0.2, "HSE06, relaxed": 0.42}}, "notes": ["At charge +2, the film doesn't go back once the defect is undone, but in r²SCAN stays 0.31 eV over where it began.", "At charge 0, in r²SCAN, the highest filled level lies over the conduction edge or within 0.3 eV of it, so in a larger cell the band may take its electrons.", "At charge 0, r²SCAN's search found a way under 0.2 eV high on which it gives electrons to the conduction band."], "note_on_the_runs": "A run of rough relaxations has up to four, with the time of all and the steps of the longest.", "run_times": ["rough r²SCAN relaxations of a search, in our DFT code, 25 runs (176 to 177 atoms): 68 to 901 s each on 8 vCPUs (AMD EPYC).", "relaxations with a learned potential, and not DFT, 2 runs (176 atoms): 6 to 7 s each on one shared H100.", "rough r²SCAN relaxations of a search, in our DFT code, 17 runs (176 to 177 atoms): 134 to 1,288 s each on 4 vCPUs (AMD EPYC, Intel Xeon).", "r²SCAN relaxation and single point, in our DFT code, 4 runs (176 to 177 atoms): 196 to 836 s each on 8 vCPUs (AMD EPYC, Intel Xeon).", "single points in HSE06, DD-PBE0, HISS, with the search for lower states, in our DFT code, 3 runs (176 atoms): 52 to 90 s each on one H100.", "HSE06 relaxation and single point, in our DFT code, 3 runs (176 atoms): 25 to 29 s each on one H100.", "the molecule O₂ in each method, in our DFT code (2 atoms): 82 s on one H200.", "r²SCAN force constants by finite differences, in our DFT code (177 atoms): 319 s on 8 vCPUs (AMD EPYC).", "rough r²SCAN relaxations of a search, in our DFT code (177 atoms): 9 s on one H200.", "r²SCAN relaxation and single point, in our DFT code (177 atoms): 12 s on one H200.", "single points in HSE06, DD-PBE0, HISS, with the search for lower states, in our DFT code (177 atoms): 42 s on one H200.", "HSE06 relaxation and single point, in our DFT code (177 atoms): 24 s on one H200.", "single points in r²SCAN, HSE06, DD-PBE0, HISS, with the search for lower states, in our DFT code (177 atoms): 141 s on one H200.", "single points in HSE06, with the search for lower states, in our DFT code (177 atoms): 43 s on one H200."]}